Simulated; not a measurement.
{"formula": "SbNS2Cl8", "space_group": "P2_1/c", "property": "Mössbauer parameters", "of": {"nucleus": "121Sb"}, "method": {"name": "r²SCAN+rVV10", "program": "dft", "known_error": "In our tests its isomer shifts missed 16 measured ones by 0.5 mm/s on average, and its quadrupole couplings missed 83 measured ones of various elements, three of them Sb's, by 10% in the median."}, "notes": ["The parameters are for atoms at rest. Velocities are for the γ ray of 37.13 keV. The coupling is eQVzz, for the ground level's tabulated quadrupole moment Q of −543 mb (Stone, IAEA, INDC(NDS)-0833, 2021).", "The isomer shift is against InSb, from the density at the nucleus by a straight line that is fitted to the measured shifts of 16 sites. In our tests that line put InSb itself at +0.47 mm/s, and not at zero. How well it ranks similar crystals hasn't been tested.", "Spin–orbit coupling is left out, which can move the gradients at and beside Sb. In our tests it moved some heavy elements' by next to nothing, and Bi's in Bi₂Se₃ by over half.", "The remaining notes are on the crystal's structure and ground state.", "In a crystal of molecules, the gap in r²SCAN+rVV10 was typically 35 to 45% narrower than by G₀W₀ in our tests."], "structure": {"cell": {"a": 7.212, "b": 11.131, "c": 15.762, "beta": 98.3}, "sites": [["Sb", "4e", 0.2506, 0.1975, 0.3485], ["N", "4e", 0.2303, 0.7128, 0.9405], ["S", "4e", 0.2006, 0.7197, 0.5225], ["S", "4e", 0.2776, 0.7116, 0.8485], ["Cl", "4e", 0.0187, 0.1469, 0.8225], ["Cl", "4e", 0.0221, 0.0587, 0.3839], ["Cl", "4e", 0.1909, 0.1382, 0.2019], ["Cl", "4e", 0.2371, 0.541, 0.5077], ["Cl", "4e", 0.3072, 0.2401, 0.9965], ["Cl", "4e", 0.3159, 0.6205, 0.3085], ["Cl", "4e", 0.4761, 0.1581, 0.8127], ["Cl", "4e", 0.4925, 0.0516, 0.3793]], "relaxed_in": "r²SCAN+rVV10", "starting_structure": "a calculated one from the Materials Project"}, "values": {"sites": {"Sb": {"isomer_shift_mm_per_s": 4.71, "quadrupole_coupling_mm_per_s": 0.21, "Vzz_1e21_V_per_m2": -0.48, "asymmetry": 0.77, "Vzz_axis": "at 12° to its shortest bond (to Cl)"}}}, "ground_state": {"method": "r²SCAN+rVV10", "program": "dft", "energy_above_hull_meV_per_atom": 39, "magnetic_order": "none"}, "notes_on_the_results": {"notes": ["By Löwdin's projections, Sb's valence shell holds 1.27 s and 2.16 p electrons, of which the p orbital along the axis of Vzz holds 0.72 electrons, and the two across it 0.72 each on average. These counts move charge from anions to cations, so they compare only between sites with like neighbours, and to about 0.03 electron. In our tests an imbalance of under 0.2 electron followed the gradient poorly. In a few test crystals an s electron was worth about −19 mm/s of shift, and a p electron +1."]}, "run_times": {"this_property": ["r²SCAN+rVV10 single point with electric field gradients (48 atoms, 36 k-points): 17 s on 16 vCPUs (AMD EPYC).", "r²SCAN+rVV10 single point (48 atoms, 36 k-points): 26 s on 16 vCPUs (AMD EPYC).", "Together these used 11 vCPU-minutes."]}}